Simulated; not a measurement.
{"formula": "ZnSn2O5", "space_group": "Cmcm", "property": "point defect", "of": {"defect": "interstitial Sn"}, "method": {"name": "r²SCAN supercell at one k-point, searched from several starting structures in PBEsol, corrected for its size, and set against HSE06's band edges", "program": "VASP 6.6.1, with our DFT code for the band edges and the permittivity, and pydefect 0.10.1 for the correction", "known_error": "This sort of defect wasn't checked systematically, but donors' levels deeper than 0.1 eV were 0.4 eV from measured ones on average, and anion vacancies' 0.6 eV; formation energies were 0.5 eV off for Schottky and Frenkel pairs, nearly all in halides, and a like calculation of neutral oxygen vacancies was 0.8 eV off."}, "notes": ["Charges from +4 to 0 were calculated, in a supercell of 80 atoms whose images lie 10.3 Å apart. There, at one mean-value k-point, away from Γ, VASP relaxed 18 defect structures with PBEsol, and then, with r²SCAN, the best at each charge that the defect held. A relaxation stops, often at its first step in the second functional, once it is predicted to gain under 4 meV more in the first or 8 meV in the second, and that gain is counted. One that runs out of steps may have up to 50 meV left. The size correction (after Kumagai and Oba) uses a static permittivity of 9.2 to 15.7 by axis.", "The remaining notes are on the crystal's structure and ground state.", "The gap of an oxide of Zn, Cd, In or tetravalent Sn in r²SCAN is often half the real one."], "caution": "Some of these results are doubtful; see the notes after them.", "structure": {"cell": {"a": 3.937, "b": 10.326, "c": 10.28}, "sites": [["Zn", "4c", 0, 0.1823, 0.25], ["Sn", "8f", 0, 0.1368, 0.567], ["O", "4c", 0, 0.7752, 0.25], ["O", "8f", 0, 0.0513, 0.1135], ["O", "8f", 0, 0.3076, 0.06]], "relaxed_in": "r²SCAN", "starting_structure": "a calculated one from the Alexandria database"}, "values": {"stable_charges": null, "transition_levels": null, "formation_energy_with_fermi_level_at_valence_band_top_eV": null, "formation_energy_with_fermi_level_in_mid_gap_eV": null}, "ground_state": {"method": "r²SCAN", "program": "our DFT code", "energy_above_hull_meV_per_atom": 85, "magnetic_order": "none"}, "notes_on_the_results": {"notes": ["The band edges are HSE06's, by our DFT code, 2.7 eV apart. Aligned by the mean electrostatic potential, HSE06's valence-band top lies 0.87 eV below r²SCAN's, and its conduction-band bottom 0.25 eV above r²SCAN's, whose gap is 1.62 eV with the supercell's settings. These values leave out spin–orbit coupling, which hardly changes the ground state's gap. Unless it is said below, a deep level stays put while those edges move, so its depth changes by that edge's shift.", "The defect's levels aren't settled, since at a charge of 0 the whole cell rearranged. Started from the same rearrangement, the perfect supercell gains nothing that matters in PBEsol, so the rearrangement is the defect's own, and reaches too far for this cell.", "The study goes on without counting those runs of the defect, so none of the numbers below is settled. That leaves no calculated state at a charge of 0, though one there may be stable. It may lie far lower, so any formation energy below may be far too high, and any charge beyond those that were calculated is a guess. As the Fermi level rises through the gap, the defect's charge goes from +4 to +2, then +1, then 0. (+4/+2) lies 1.19 eV above the valence-band top and 1.55 eV below the conduction-band bottom. It takes more than one electron at once (negative U), and there the charge +3 lies 0.30 eV higher. (+2/+1) is shallow: no deeper state of its electron was found, and a hydrogen-like model with a calculated band mass of 0.25 free-electron masses binds it by roughly 0.087 eV. (+1/0) isn't settled: at a charge of 0, a state that holds its electron may be missing. It isn't known whether the defect can turn negative.", "At a charge of +2, it has 3 O at 2.11 to 2.24 Å, and one Zn atom has moved 2.0 Å away from it. At a charge of +4, it has 6 O at 2.10 to 2.21 Å, and 2 O atoms have moved 0.8 Å towards it.", "Formation energy, not settled: −1.76 eV with the Fermi level in mid-gap (−6.88 eV at the valence-band top and 0.87 eV or less at the conduction-band bottom), under the conditions of growth that favour the defect most, with a chemical potential, counted from the element at 0 K, of 0.00 eV for Sn, in equilibrium with elemental Sn. Under the conditions that favour it least, it costs 3.41 eV more. Where the energy is below zero, the defect would form until it had moved the Fermi level. These energies put the crystal 85 meV per atom above its competing phases of other formulas, so it is taken as level with them, which narrows the chemical potentials' range or fixes them.", "At a charge of +3 the defect can capture a hole from the valence-band top, which frees 1.49 eV. Its luminescence isn't settled, since its levels aren't, so these numbers are only for information. The atoms then rearrange, by 52.9 amu^½ Å in mass-weighted distance, and give 1.37 eV to phonons, so the emission peaks at 0.12 eV. Of that relaxation, 0.28 eV is the correction for the cell's size, mostly for the ions' polarisation beyond it. The motion and its forces are only those within the cell. An atom moves by 1.5 Å or more, so that distance is too long if a like site lies nearer. By the forces that set off that motion, the phonons' mean energy is 41 meV, and so the Huang–Rhys factor is 34. That makes the band 0.56 eV wide at half its height in the cold, and 0.69 eV at 300 K. The two states' parabolas cross 0.00 eV up, which is the classical barrier to capture without light. Any error in HSE06's gap passes into these energies. This capture is at the level (+4/+3), 1.49 eV above the valence-band top and 1.25 eV below the conduction-band bottom. That isn't among the levels above, since the state at a charge of +3 misses being stable by 0.30 eV where it comes nearest. In that state, with one unpaired electron and 37% of the atoms' spin on one Sn, it has 5 O at 2.05 to 2.35 Å, and one Zn atom has moved 1.9 Å away from it.", "At a charge of 0 at least one starting structure didn't settle, or rearranged the whole cell, and is left out. No search was made for a distortion that traps its electron on the host's atoms, and one so light is taken to stay free.", "These further numbers aren't settled. A state at a charge of 0 isn't counted, since the whole cell rearranged. If it is counted, then by r²SCAN's own states, at +4, +3, +2 and 0, the uncounted state at a charge of 0 misses being stable by 2.46 eV.", "Each charge's spin was chosen at a k-point that splits degenerate levels, and in PBEsol unless another came close there, so a higher one may be the true one. Only its likeliest places were calculated, so a lower one may have been missed. At a charge of +2 it has pushed one Zn so far that it may have taken that atom's site, and left that atom as the interstitial. The two may then cost less apart. Only the nearest neighbours are listed, so longer bonds may be left out."]}, "run_times": {"this_property": ["Our DFT code, r²SCAN single point (16 atoms, 48 k-points): 11 s on 4 vCPUs (Intel Xeon Platinum 8259CL).", "Our DFT code, HSE06 single point with band energies (16 atoms, 81 k-points, bands at 3 k-points): 83 s on 16 vCPUs (Intel Xeon).", "Our DFT code, r²SCAN single point with band energies (16 atoms, 96 k-points, bands at 4 k-points): 12 s on 4 vCPUs (Intel Xeon 6975P-C).", "Our DFT code, r²SCAN DFPT Γ-point phonons, permittivity and Born charges with their ground state (16 atoms, 80 k-points, further k-points of its own for the field's response): 6.0 min on 4 vCPUs (Intel Xeon Platinum 8488C).", "pydefect, finite-size charge corrections, 19 runs: 2 to 4 s each on 4 vCPUs (AMD EPYC), summing to 56 s.", "Its runs, timed or not, include those on the perfect crystal, and any on an element, but not those behind its hull of competing phases."]}}